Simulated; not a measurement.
{"formula": "Ti2CrGa", "space_group": "P4/mmm", "property": "optical response and colour of a metal", "method": {"name": "r²SCAN", "program": "dft", "known_error": "In our tests on 21 metals, its reflectance near 633 nm missed the measured one by 4 percentage points in the median, but by 19 to 28 in copper, TiN and AuAl₂, and in an earlier test by 38 in VN."}, "notes": ["The spectrum is that of independent particles, without local fields or spin–orbit coupling. The free electrons' damping isn't calculated, but taken as 0.1 eV. The transitions between bands are smeared by 0.1 eV, and their lifetimes, which would smooth peaks and dips, are left out.", "A reflectance is a flat surface's at normal incidence, and the colour is that of its mirror reflection in daylight. They and ε are means over polarisations. The film is free-standing and has that mean ε, and the sunlight is AM1.5G. The sphere is far smaller than the wavelength, and a value for a range is a mean over photon energy.", "These are the figures of the magnetic order that is given, and can change much with that order. The plasma energy and colour can be far off if the moments are false.", "The lowest plasmon is taken as the first energy at which ε₁ rises through zero with an ε₂ under 2, or under 5 if that zero is sharp. The strongest peak of energy loss can lie far higher. Over 8 eV ε₁ often grazes zero, so the plasmon can be many eV wide, and another zero could have counted. Its energy hasn't been tested against measurement.", "The remaining notes are on the crystal's structure and ground state.", "r²SCAN puts the magnetic metals Cr, Fe and Co too low in energy beside many of their compounds, so one that has been made can seem unstable, most of all where that element is among its competing phases.", "r²SCAN can give a metal moments that are too large, or that the real one lacks, and can choose the wrong order."], "values": {"unscreened_plasma_energy_of_free_electrons_eV": 3.03, "least_unscreened_plasma_energy_over_polarisations_eV": 1.12, "polarisation_of_plasmon_and_onset": "across c", "lowest_plasmon_eV": 17.35, "interband_onset_eV": null, "reflectance_percent": {"450 nm": 58, "550 nm": 53, "633 nm": 51, "650 nm": 51}, "permittivity_at_633_nm": {"ε1": 14, "ε2": 22}, "interband_ε2": {"0.5 eV": 40, "0.75 eV": 35, "1 eV": 24, "1.25 eV": 22, "1.5 eV": 22, "2 eV": 22, "3 eV": 24, "5 eV": 9.3}, "colour_CIELAB": {"L*": 78, "a*": 0, "b*": -4, "C*": 4}, "sunlight_absorbed_by_an_opaque_piece_percent": 46, "daylight_through_a_10_nm_film_percent": 17, "width_of_hyperbolic_range_eV": 0.06, "absorption_of_a_small_sphere_in_water_um2_per_um3": {"400 to 700 nm": 8.2, "700 to 1350 nm": 4.0}, "mean_interband_ε2_from_800_to_2500_nm": 28}, "structure": {"cell": {"a": 3.145, "c": 5.992}, "sites": [["Ti", "2g", 0, 0, 0.2323], ["Cr", "1c", 0.5, 0.5, 0], ["Ga", "1d", 0.5, 0.5, 0.5]], "relaxed_in": "r²SCAN", "starting_structure": "a calculated one from the Alexandria database"}, "ground_state": {"method": "r²SCAN", "program": "dft", "energy_above_hull_meV_per_atom": 66, "magnetic_order": "antiferromagnetic"}, "notes_on_the_results": {"notes": ["The free electrons' plasma energy is 3.03 eV (3.6 across c and 1.1 along c). The plasmon is given for light polarised across c, where the crystal conducts best. That polarisation's ε₁ first rises through zero at 0.60 eV, but with an ε₂ of 32 that is too damped to count as a plasmon. The lowest zero that is sharp, or has little loss, is the plasmon at 17.35 eV.", "Up to 8 eV, the mean ε₂ of the transitions between bands has a local peak of 31 at 2.6 eV. For light polarised across c, the ε₂ of the transitions between bands is already over 1 at 0.3 eV, the lowest energy that is looked at, so no onset is given. A clear window, in which it stays under 1 just above the plasmon, is looked for only where the plasmon lies under 5 eV.", "The absorption of a small sphere of it in water has no strong, clear peak between 0.5 and 5 eV, but rises to 58 μm² per μm³ by 5 eV. The sphere's plasmon needs ε₁ near −3.5 and a small ε₂.", "From 0.3 eV, the lowest energy that is looked at, to 0.36 eV the crystal is hyperbolic: ε₁ is negative for one polarisation and positive for another, and in both larger in size than ε₂. The loss matters least at 0.30 eV, where ε is −92 + 80i across c and 76 + 49i along c. Its upper end is set by the negative ε₁, and just beyond it ε is −53 + 55i across c."]}, "run_times": {"this_property": ["r²SCAN single point with independent-particle optics (8 atoms, 726 k-points, 363-point k-mesh for the optics, 119 bands, k·p interpolation between the k-points, spin-polarised): 2.5 min on 4 vCPUs (AMD EPYC)."]}}